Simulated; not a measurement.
{"formula": "CeFe4P12", "space_group": "Im-3", "property": "relaxed structure and ground state", "method": {"name": "r²SCAN-L", "program": "VASP 6.6.1", "in_general": "The crystal is relaxed with density functional theory in VASP, a plane-wave PAW code, using r²SCAN-L, a meta-GGA functional that takes the density's Laplacian in place of the orbitals' kinetic energy, with spin. DFT starts from a learned potential's guess (PET-MAD or PET-OMat) where that lies near the starting structure, and from the starting structure too where the guess goes far. A few collinear magnetic orders are tried wherever a moment survives, and the relaxation keeps the starting symmetry unless such an order lowers it. All this is at 0 K, for perfectly ordered crystals, without zero-point energy, spin–orbit coupling, a Hubbard U or long-range dispersion forces. VASP gives the energies, forces and stresses, and our own optimiser moves the atoms and the cell, with the stress corrected for the finite cutoff. With moments it converges badly in VASP at these settings. In our tests on 16 small magnets a tenth of its runs failed, and only four crystals had a result after four or more hours on 16 CPUs. Four elements that it doesn't take here converged in it to energies that seem too low by over 0.1 eV per atom, and a compound could do the same.", "caveats": ["In our tests this functional took one or more elements, which it isn't run on, to energies that seem too low by over 0.1 eV per atom. A compound could do the same."]}, "structure": {"cell": {"a": 7.802}, "sites": [["Ce", "2a", 0, 0, 0], ["Fe", "8c", 0.25, 0.25, 0.25], ["P", "24g", 0, 0.1501, 0.3513]], "relaxed_in": "r²SCAN-L", "starting_structure": "a calculated one from the Materials Project", "before_relaxation": {"space_group": "Im-3", "cell": {"a": 7.751}, "sites": [["Ce", "2a", 0, 0, 0], ["Fe", "8c", 0.25, 0.25, 0.25], ["P", "24g", 0, 0.1509, 0.3515]]}}, "values": {"volume_Å3_per_atom": 13.97, "density_g_per_cm3": 5.14, "formation_energy_eV_per_atom": -0.599, "band_gap_eV": 0.45, "least_direct_gap_eV": 0.47, "magnetic_order": "none"}, "notes_on_the_results": {"notes": ["Relaxed CeFe₄P₁₂: space group Im-3, 17 atoms in the primitive cell, 13.97 Å³ per atom, 5.14 g/cm³", "Neighbours: Ce has 12 P at 2.98 Å and 8 Fe at 3.38 Å [distorted CeP₁₂ icosahedron]. Fe has 6 P at 2.24 Å and 2 Ce at 3.38 Å [FeP₆ octahedron, angles 83 to 97°]. P has 2 Fe at 2.24 Å, 2 P at 2.32 and 2.34 Å and 1 Ce at 2.98 Å. The shortest Fe–Fe distance is 3.90 Å.", "Formation energy: −0.599 eV per atom, from fcc Ce (space group Fm-3m), ferromagnetic bcc Fe (space group Im-3m) and black P (space group Cmce; measured enthalpies usually start from red P or else from white P, which lies higher).", "Ce's 4f electrons are in the valence. Functionals often place such levels poorly, and we haven't tested r²SCAN-L on them.", "Magnetism: no moments. No lower state came from starting with parallel or opposed spins.", "Band gap (r²SCAN-L): 0.45 eV, indirect, from Γ to a point near k = (0.46, 0, 0.29). The least direct gap is 0.47 eV, at Γ. Here k is in the reciprocal axes of the conventional cell."]}, "run_times": {"this_calculation": ["VASP, r²SCAN-L single point, 6 runs (17 atoms): from 6.7 min (32 k-points, light settings) to 27 min (108 k-points, spin-polarised, light settings) on 4 vCPUs (AMD EPYC), summing to 1.7 h.", "VASP, r²SCAN-L single point, 2 runs (spin-polarised, light settings): 13 min (17 atoms, 5×5×5 k-mesh) and 25 min (34 atoms, 54 k-points) on 16 vCPUs (AMD EPYC).", "The learned potential PET-OMat, finite-difference Hessian to precondition DFT's relaxation (17 atoms): 11 s on 4 vCPUs (Intel Xeon).", "VASP, r²SCAN-L relaxation (17 atoms, 4×4×4 k-mesh, 3 steps): 14 min on 16 vCPUs (AMD EPYC).", "VASP, r²SCAN-L single point, unfinished (34 atoms, 54 k-points, spin-polarised, light settings): 6.0 h on 16 vCPUs (AMD EPYC).", "VASP, r²SCAN-L single point with band energies (17 atoms, 5×5×5 k-mesh, bands at 52 k-points): 16 min on 16 vCPUs (AMD EPYC).", "Together these used 121 vCPU-hours."]}}